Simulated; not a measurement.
{"formula": "RuP2", "space_group": "Pnnm", "property": "band gap", "method": {"name": "HSE06, without phonons or spin–orbit coupling, but for the values that name the coupling", "program": "dft", "known_error": "In our tests on 13 compounds of Ru, Rh or Os without moments, to which it gave under 2.3 eV, HSE06's gap was always wider than the measured one, by 0.35 eV on average."}, "notes": ["HSE06's band edges were sought on its k-mesh, at points where the ground state's bands lie at or near their edges, and where its own levels pointed to a narrower gap. So a place that symmetry doesn't fix is usually taken from those bands, and is only rough.", "Coordinates of k are in the reciprocal axes of the conventional cell."], "structure": {"cell": {"a": 5.116, "b": 5.902, "c": 2.896}, "sites": [["Ru", "2a", 0, 0, 0], ["P", "4g", 0.1628, 0.3736, 0]], "relaxed_in": "r²SCAN", "starting_structure": "a measured one from the Crystallography Open Database"}, "values": {"band_gap_eV": 1.06, "gap_type": "indirect", "valence_top_at": "near k = (0.49, 0.5, 0.14)", "conduction_bottom_at": "near k = (0, 0, 0.22)", "least_direct_gap_eV": 1.78, "least_direct_gap_at": "near k = (0, 0.27, 0.24)", "band_gap_with_spin_orbit_eV": 1.06}, "measured": ["Measured: optical gap 0.8 eV (300 K, direct).", "Measured: optical gap 0.8 eV (single crystal, 298 K, contains 0.85 wt% Sn from flux, optical absorption edge)."], "ground_state": {"method": "r²SCAN", "program": "dft", "energy_above_hull_meV_per_atom": 0, "band_gap_eV": 0.62, "magnetic_order": "none"}, "notes_on_the_results": {"notes": ["Spin–orbit coupling doesn't change the gap in r²SCAN on this structure, and so is taken not to change HSE06's."]}, "run_times": {"this_property": ["HSE06 single point with band energies (6 atoms, 250 k-points, bands at 5 k-points): 68 s on 16 vCPUs (AMD EPYC).", "r²SCAN+SOC single point with band energies (6 atoms, 168 k-points, with a search for the band edges): 20 s on 16 vCPUs (AMD EPYC).", "Together these used 23 vCPU-minutes.", "Of these, the runs added for a study of the band edges with spin–orbit coupling used 5.3 vCPU-minutes."]}}